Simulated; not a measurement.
{"formula": "MnNiRhSn", "space_group": "F-43m", "property": "magnetic ground state among collinear orders", "method": {"name": "r²SCAN", "program": "dft", "known_error": "On metals of V to Ni other than oxides and halides in our tests, it told rightly whether a magnet has a net moment or is an antiferromagnet in 82 of 96, made strong magnets' net moments 14% too large on average, and gave moments to 13 of 22 that have no magnetic order. Its competing phases and elements may have used any of our builds. Put on one zero, their energies agreed within 0.13 meV per atom in nine of ten, but about one magnetic run in fifty ended in another state."}, "notes": ["The moments are spins alone, and a site's is that within a sphere whose radius is about 0.4 of its atom's shortest bond.", "The values with spin–orbit coupling rest on a further run, with no atom moved and the spins started along c. All the others leave it out.", "Moments that are too large can reverse the polarisation's sign, as they do in iron.", "In our tests r²SCAN made most magnetic metals' net moments too large, a few by over half. A weak moment can be several times too large, and even a large one may not be real."], "caution": "Some of these results are doubtful; see the notes after them.", "structure": {"cell": {"a": 6.165}, "sites": [["Mn", "4a", 0, 0, 0], ["Ni", "4c", 0.25, 0.25, 0.25], ["Rh", "4d", 0.75, 0.75, 0.75], ["Sn", "4b", 0.5, 0.5, 0.5]], "relaxed_in": "r²SCAN", "starting_structure": "a calculated one from the Materials Project"}, "values": {"magnetic_order": "ferromagnetic", "kind_of_order_is_decided_in_this_method": true, "net_moment_μB_per_formula_unit": 4.98, "magnetisation_T": 0.99, "site_moments_μB": {"Mn": 3.96, "Ni": 0.57, "Rh": 0.43}, "spin_polarisation_at_fermi_level_percent": -55, "with_spin_orbit": {"sizes_of_spin_moments_μB": {"Mn": 3.96, "Ni": 0.57, "Rh": 0.42}, "net_spin_moment_μB_per_formula_unit": 4.96}, "without_it_on_the_same_k_points": {"sizes_of_spin_moments_μB": {"Mn": 3.96, "Ni": 0.57, "Rh": 0.42}, "net_spin_moment_μB_per_formula_unit": 4.97}, "list_of_orders": [{"order": "parallel spins", "energy_meV_per_magnetic_atom": 0}, {"order": "spins opposed in 1/4 of the Mn–Mn pairs at 4.36 Å and half at 6.17 Å", "energy_meV_per_magnetic_atom": 26}, {"order": "spins opposed in 2/3 of the Mn–Mn pairs at 4.36 Å and 1/3 at 6.17 Å", "energy_meV_per_magnetic_atom": 38}, {"order": "spins opposed in half of the Mn–Mn pairs at 4.36 Å and all at 6.17 Å", "energy_meV_per_magnetic_atom": 39}]}, "measured": ["Measured on RhNiMnSn (L2_1 Heusler, Fm-3m): saturation moment per atom 1.01 μB."], "ground_state": {"method": "r²SCAN", "program": "dft", "energy_above_hull_meV_per_atom": 52}, "notes_on_the_results": {"notes": ["By their coarse meshes of k-points, the list's energies can be several meV off.", "The polarisation is averaged over about 0.1 eV, and is negative since it favours the minority spin.", "This is the lowest state found from six collinear starts. The list's distances and energies, per Mn or Ni atom, are from rougher runs with fewer k-points, on the structure relaxed from parallel spins. With the two compared states relaxed and with the full k-points, the best other state of short period (spins opposed in half of the pairs at 4.36 Å and all at 6.17 Å) lies 38 meV per Mn or Ni atom higher. An order that turns over less often, as with two layers up and two down, or unevenly, as with one spin in four, lies closer to parallel spins, at +26 meV per Mn or Ni atom in the rougher runs, but isn't counted as the best other state. The list leaves out further states, from +47 up."]}}